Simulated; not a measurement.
{"formula": "Li3TaO4", "space_group": "C2/c", "property": "thermal expansion", "method": {"name": "the quasi-harmonic approximation to first order (Grüneisen's relation), by finite displacements in r²SCAN", "program": "The DFT code for the forces and stresses, with our own scripts for the phonons and their sums", "known_error": "In our test of r²SCAN on 31 insulators without moments, mostly simple and all bonded in three dimensions, the mean coefficient near 300 K was typically 9% from the measured one, and nine in ten were within 20%, while the seven whose axes were compared, all uniaxial, were typically 1 × 10⁻⁶/K off along an axis and 4 at worst, which a crystal that expands more may exceed."}, "notes": ["The phonons are frozen waves at one special wavevector, in a supercell of 64 atoms, with the crystal pulled and pushed by up to 0.8%.", "The modes and the stiffness are kept as at 0 K, so above 300 K a real crystal's coefficient usually rises further than these do.", "The full quasi-harmonic approximation, which lets the crystal soften as it swells, tends to overshoot in insulators. Here the full approximation takes each frequency as a straight line in the strain. In our test on seven cubic crystals, a fifth to a third of its rise over the first-order value came from that simplification.", "The listed modes are at the volume of 0 K, and their Grüneisen parameters are for pressure from all sides. A single mode's is less sure than a group's, above all at a low frequency.", "Left out are defects, melting and other changes of phase, and any anharmonicity beyond the modes' shift with strain.", "A mean coefficient is over the directions, and at one temperature unless a range is named. The bulk moduli are Reuss's bound. Those at 0 and 300 K are the static lattice's at those temperatures' volumes, so they have only the softening that comes from swelling. The modes are grouped by frequency, and their Grüneisen parameters are weighted by heat capacity. Those, the thermal pressures and any compliances are at the volume of 0 K with zero-point motion, and the mean coefficient is the thermal pressure over three times the modulus there.", "Wavevectors q are in the reciprocal axes of the conventional cell.", "The values leave out spin–orbit coupling.", "The remaining notes are on the crystal's structure and ground state.", "In a wide-gap oxide of Ti, V, Nb, Ta, Mo or W, the gap in r²SCAN is typically 0 to 15% below the measured edge of absorption, by our tests."], "structure": {"cell": {"a": 8.478, "b": 8.494, "c": 9.28, "beta": 117.06}, "sites": [["Li", "8f", 0.0413, 0.1023, 0.1251], ["Li", "8f", 0.1809, 0.3767, 0.3637], ["Li", "8f", 0.1869, 0.1186, 0.8862], ["Ta", "8f", 0.0796, 0.3583, 0.6248], ["O", "8f", 0.0578, 0.3904, 0.1126], ["O", "8f", 0.0606, 0.1372, 0.6179], ["O", "8f", 0.1657, 0.3762, 0.8625], ["O", "8f", 0.1956, 0.1249, 0.3678]], "relaxed_in": "r²SCAN", "starting_structure": "a measured one from the Crystallography Open Database"}, "values": {"mean_linear_expansion_at_300_K_1e-6_per_K": 18.9, "expansion_by_axis_at_300_K_1e-6_per_K": {"a": 13.6, "b": 12.9, "c": 24}, "principal_expansions_at_300_K_1e-6_per_K": [12.9, 13.1, 31], "mean_linear_expansion_by_temperature_1e-6_per_K": {"100 K": 7.3, "200 K": 15.5, "300 K": 18.9, "400 K": 20, "500 K": 21, "700 K": null, "1000 K": null, "1300 K": null}, "mean_linear_expansion_from_300_to_1000_K_1e-6_per_K": null, "fully_quasi_harmonic_expansion_at_300_K_1e-6_per_K": 21, "mean_gruneisen_parameter_at_300_K": 1.62, "mean_frequency_by_third_of_the_modes_cm-1": {"lowest": 191, "middle": 343, "highest": 580}, "gruneisen_parameter_by_third_of_the_modes": {"lowest": 2.1, "middle": 1.7, "highest": 0.8}, "part_of_mean_expansion_by_third_of_the_modes_1e-6_per_K": {"lowest": 9.8, "middle": 7.0, "highest": 2.2}, "thermal_pressure_at_300_K_MPa_per_K": 5.4, "zero_point_swelling_percent_of_volume": 1.52, "volume_at_300_K_Å3_per_atom": 9.53, "density_at_300_K_g_per_cm3": 5.79, "static_bulk_modulus_GPa": 101, "bulk_modulus_at_0_K_GPa": 95, "bulk_modulus_at_300_K_GPa": 92, "heat_capacity_at_constant_pressure_at_300_K_J_per_K_mol_atoms": 19.5, "specific_heat_at_300_K_J_per_g_K": 0.586, "calculated_wavevectors": [{"at": "q = (1/2, 1/2, 0)", "modes_as_cm-1_and_gruneisen_parameter": [[62, 2.3], [72, 0.9], [74, 1.7], [79, 2.0], [99, 1.1], [106, 1.0], [109, 1.2], [118, 1.4], [136, 0.9], [169, 1.1], [172, 1.15], [178, 1.67], [187, 2.74], [197, 3.37], [209, 2.5], [212, 2.38], [224, 2.69], [224, 2.58], [227, 2.78], [230, 2.46], [236, 2.64], [237, 2.89], [243, 2.47], [244, 2.96], [244, 2.64], [250, 2.08], [255, 2.2], [256, 2.54], [260, 1.85], [266, 2.05], [267, 2.21], [273, 2.11], [276, 2.16], [279, 1.49], [281, 1.89], [283, 2.38], [286, 1.83], [294, 1.84], [295, 1.88], [305, 2.0], [306, 2.08], [314, 1.8], [321, 2.21], [321, 1.83], [326, 1.85], [328, 2.06], [344, 2.04], [346, 1.67], [347, 1.86], [354, 1.18], [359, 1.59], [362, 1.33], [366, 1.61], [366, 1.47], [376, 1.16], [378, 1.27], [378, 1.91], [380, 1.73], [384, 1.65], [394, 1.24], [399, 1.09], [407, 1.34], [409, 1.19], [409, 1.17], [424, 1.12], [428, 1.11], [429, 1.35], [441, 0.8], [441, 1.07], [450, 0.72], [455, 1.02], [463, 0.91], [473, 0.96], [480, 0.79], [486, 0.58], [502, 0.66], [502, 0.62], [524, 0.67], [526, 0.64], [541, 0.8], [551, 0.69], [580, 0.68], [585, 0.59], [603, 0.56], [628, 0.57], [637, 0.61], [643, 0.64], [681, 0.65], [683, 0.66], [689, 0.55], [733, 0.64], [773, 0.53], [781, 0.54], [789, 0.56], [809, 0.52], [814, 0.59]]}]}, "measured": ["Measured: volume 9.43 Å³/atom (293 K, diffraction)."], "ground_state": {"method": "r²SCAN", "program": "dft", "energy_above_hull_meV_per_atom": 0, "magnetic_order": "none"}, "notes_on_the_results": {"notes": ["As a check, another set that samples the zone more coarsely (one special wavevector, in a supercell of 64 atoms) gives a mean coefficient of 18.9 × 10⁻⁶/K and a mean Grüneisen parameter of 1.62, both at 300 K. In one direction the two sets' coefficients differ by up to 2.1 × 10⁻⁶/K. Both sets were chosen by the learned potentials PET-OMAD and PET-MAD, which give 22.7 and 20.6 × 10⁻⁶/K for the mean coefficient at 300 K, on structures that the potentials relaxed and DFT didn't.", "By 700 K its length in one direction has changed by over 1.7%, beyond which this first-order theory isn't trusted. At face value, and if the crystal stays solid, its mean coefficients in 10⁻⁶/K are 22.1 at 700 K, 22.6 at 1000 K, 22.8 at 1300 K and an average of 21.7 from 300 to 1000 K, none of which is counted as a result.", "In the coarser set of wavevectors, the Grüneisen parameters of the groups of modes differ by up to 0.10, and their mean frequencies by up to 2%.", "No mode at these wavevectors has a negative Grüneisen parameter.", "In so low a symmetry the expansion's principal directions needn't be the cell's axes. That of the lowest coefficient lies at 90° to a, 0° to b and 90° to c, and that of the highest at 80° to a, 90° to b and 37° to c. At the rate that holds at 300 K, β changes by −0.66° for each 1000 K.", "In DFT the crystal has no imaginary mode at the wavevectors that were calculated for these numbers, near the volume that zero-point motion gives it. It is stable throughout the zone in the learned potentials PET-OMAD and PET-MAD, on structures that the potentials relaxed and DFT didn't.", "A separate calculation of its harmonic spectrum, by frozen waves, found no imaginary mode at its own wavevectors."]}, "run_times": {"this_property": ["The learned potential PET-OMAD, relaxation, and quasi-harmonic phonons in supercells (32-atom unit cell): 5.5 min on 16 vCPUs (AMD EPYC).", "The learned potential PET-MAD, relaxation, and quasi-harmonic phonons in supercells (32-atom unit cell): 8.7 min on 16 vCPUs (AMD EPYC).", "The learned potential PET-OMat, relaxation, and quasi-harmonic phonons in supercells (32-atom unit cell): 4.7 min on 16 vCPUs (AMD EPYC).", "r²SCAN single point, 656 runs: from 6 s (32 atoms, 72 k-points) to 58 s (64 atoms, 24 k-points) on 16 vCPUs, summing to 4.4 h.", "Together these used 75 vCPU-hours."]}}